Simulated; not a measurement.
{"formula": "La2Zn5In3", "space_group": "Ibam", "property": "optical response and colour of a metal", "method": {"name": "r²SCAN", "program": "dft", "known_error": "In our tests on 21 metals, its reflectance near 633 nm missed the measured one by 4 percentage points in the median, but by 19 to 28 in copper, TiN and AuAl₂, and in an earlier test by 38 in VN."}, "notes": ["The spectrum is that of independent particles, without local fields or spin–orbit coupling. The free electrons' damping isn't calculated, but taken as 0.1 eV. The transitions between bands are smeared by 0.1 eV, and their lifetimes, which would smooth peaks and dips, are left out.", "A reflectance is a flat surface's at normal incidence, and the colour is that of its mirror reflection in daylight. They and ε are means over polarisations. The film is free-standing and has that mean ε, and the sunlight is AM1.5G. The sphere is far smaller than the wavelength, and a value for a range is a mean over photon energy.", "r²SCAN misplaces the f levels of La, so the transitions from or to them are unreliable.", "The lowest plasmon is taken as the first energy at which ε₁ rises through zero with an ε₂ under 2, or under 5 if that zero is sharp. The strongest peak of energy loss can lie far higher. Over 8 eV ε₁ often grazes zero, so the plasmon can be many eV wide, and another zero could have counted. Its energy hasn't been tested against measurement."], "values": {"unscreened_plasma_energy_of_free_electrons_eV": 4.12, "least_unscreened_plasma_energy_over_polarisations_eV": 3.8, "polarisation_of_plasmon_and_onset": "along c", "lowest_plasmon_eV": 12.16, "interband_onset_eV": null, "reflectance_percent": {"450 nm": 55, "550 nm": 54, "633 nm": 58, "650 nm": 58}, "permittivity_at_633_nm": {"ε1": -2.3, "ε2": 24}, "interband_ε2": {"0.5 eV": 47, "0.75 eV": 28, "1 eV": 26, "1.25 eV": 24, "1.5 eV": 22, "2 eV": 23, "3 eV": 15, "5 eV": 6.7}, "plasmonic_quality_−ε1/ε2_at_633_nm": 0.1, "colour_CIELAB": {"L*": 79, "a*": 3, "b*": 0, "C*": 3}, "sunlight_absorbed_by_an_opaque_piece_percent": 40, "daylight_through_a_10_nm_film_percent": 22, "width_of_hyperbolic_range_eV": 0.0, "absorption_of_a_small_sphere_in_water_um2_per_um3": {"400 to 700 nm": 14, "700 to 1350 nm": 5.8}, "mean_interband_ε2_from_800_to_2500_nm": 27}, "structure": {"cell": {"a": 10.961, "b": 12.674, "c": 6.332}, "sites": [["La", "8j", 0.2413, 0.1246, 0], ["Zn", "4a", 0, 0, 0.25], ["Zn", "8g", 0, 0.2656, 0.25], ["Zn", "8j", 0.1358, 0.368, 0], ["In", "4b", 0.5, 0, 0.25], ["In", "8j", 0.1266, 0.8685, 0]], "relaxed_in": "r²SCAN", "starting_structure": "a calculated one from the Alexandria database"}, "ground_state": {"method": "r²SCAN", "program": "dft", "energy_above_hull_meV_per_atom": 20, "magnetic_order": "none"}, "notes_on_the_results": {"notes": ["The free electrons' plasma energy is 4.12 eV (3.8 along a, 4.1 along b and 4.4 along c). The plasmon is given for light polarised along c, where the crystal conducts best. That polarisation's ε₁ first rises through zero at 1.44 eV, but with an ε₂ of 23 that is too damped to count as a plasmon. The lowest zero that is sharp, or has little loss, is the plasmon at 12.16 eV.", "For light polarised along c, the ε₂ of the transitions between bands is already over 1 at 0.3 eV, the lowest energy that is looked at, so no onset is given. A clear window, in which it stays under 1 just above the plasmon, is looked for only where the plasmon lies under 5 eV.", "At 633 nm, depending on the polarisation, it reflects 54% along a, 61% along b and 60% along c, a contrast of 7 points.", "The absorption of a small sphere of it in water has no strong, clear peak between 0.5 and 5 eV, but rises to 72 μm² per μm³ by 5 eV. The sphere's plasmon needs ε₁ near −3.5 and a small ε₂.", "From 2.26 eV to 2.78 eV, ε₁ is negative for one polarisation and positive for another, and that is the widest of several such stretches. But to count as hyperbolic it has to be larger in size than ε₂ in both, and no such range is 0.05 eV wide. Within that stretch it comes nearest at 2.52 eV, where ε is 2.2 + 16i along a, −3.4 + 19i along b and −3.6 + 19i along c."]}, "run_times": {"this_property": ["r²SCAN single point with independent-particle optics (20 atoms, 144 k-points, 294 bands, k·p interpolation between the k-points): 64 s on 16 vCPUs (AMD EPYC)."]}}